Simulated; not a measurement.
{"formula": "Mn8O13F3", "space_group": "P1", "property": "Bader charges", "method": {"name": "r²SCAN+U (U = 1.7 eV on Mn), with Bader's analysis of the density", "program": "our DFT code", "known_error": "In our tests on over 100 crystals, our DFT code's and VASP's mean charges of an element differed by 0.01 e in the median, and by about 0.3 e at most, in perchlorates, where our DFT code's match a calculation with all the electrons."}, "notes": ["Sites are numbered by element in the order of the structure's list, and are given only where an element's atoms differ by 0.05 e or more.", "A Bader charge is not an oxidation state: in a salt it's usually smaller, and in an alloy it also counts how the atoms share the space.", "Our own script averages the atoms' charges, and gives any maximum of the density on a bond between two like atoms of a non-metal or metalloid to those atoms.", "Electrons between the atoms, as in an electride, count as an atom's unless the density has a maximum there.", "The remaining notes are on the crystal's structure and ground state.", "r²SCAN+U can choose the wrong magnetic order, or give one to a crystal that really has none."], "caution": "The crystal's structure or ground state is in some doubt; see the notes after the results.", "values": {"mean_charges_e": {"Mn": 1.99, "O": -1.06, "F": -0.74}, "charges_of_unlike_sites_e": {"Mn1": 2.04, "Mn2": 2.02, "Mn3": 2.04, "Mn4": 2.03, "Mn5": 1.92, "Mn6": 2.04, "Mn7": 1.91, "Mn8": 1.94, "O1": -1.07, "O2": -1.01, "O3": -1.06, "O4": -1.09, "O5": -1.05, "O6": -1.06, "O7": -1.1, "O8": -1.05, "O9": -1.06, "O10": -1.08, "O11": -1.05, "O12": -1.01, "O13": -1.05}, "mean_basin_volumes_Å3": {"Mn": 7.1, "O": 11.3, "F": 10.7}}, "structure": {"cell": {"a": 4.445, "b": 5.448, "c": 9.757, "alpha": 88.75, "beta": 88.34, "gamma": 87.21}, "sites": [["Mn", "1a", 0, 0, 0], ["Mn", "1a", -0.0013, 0.7109, 0.7531], ["Mn", "1a", 0.0127, 0.0106, 0.4907], ["Mn", "1a", 0.0455, 0.7318, 0.2469], ["Mn", "1a", 0.51, 0.2074, 0.2454], ["Mn", "1a", 0.5123, 0.5128, 0.5041], ["Mn", "1a", 0.5287, 0.534, 0.0032], ["Mn", "1a", 0.539, 0.2224, 0.7467], ["O", "1a", 0.2363, 0.7495, 0.9079], ["O", "1a", 0.2454, 0.97, 0.1532], ["O", "1a", 0.2661, 0.7579, 0.4127], ["O", "1a", 0.2885, 0.4851, 0.1651], ["O", "1a", 0.288, 0.4755, 0.6641], ["O", "1a", 0.2946, 0.2554, 0.4163], ["O", "1a", 0.7473, 0.2469, 0.0812], ["O", "1a", 0.7524, 0.4889, 0.8356], ["O", "1a", 0.7631, 0.256, 0.5792], ["O", "1a", 0.7783, 0.976, 0.8346], ["O", "1a", 0.7845, 0.7548, 0.5838], ["O", "1a", 0.7994, 0.7621, 0.0946], ["O", "1a", 0.8039, 0.9862, 0.3348], ["F", "1a", 0.2402, 0.9754, 0.6584], ["F", "1a", 0.2658, 0.2353, 0.9093], ["F", "1a", 0.7684, 0.5002, 0.3389]], "relaxed_in": "r²SCAN+U (U = 1.7 eV on Mn)", "starting_structure": "a calculated one from the Materials Project"}, "ground_state": {"method": "r²SCAN+U", "program": "our DFT code", "energy_above_hull_meV_per_atom": 62, "magnetic_order": "ferromagnetic", "kind_of_order_is_decided_in_this_method": false}, "notes_on_the_results": {"notes": ["The remaining notes are on the crystal's structure and ground state.", "The magnetic order is undecided, since the lowest states are too close to rank with confidence.", "The crystal comes out as a metal with its U, which suits insulators: a U favours moments, and an order of charges or orbitals that would open a gap can be missed."]}, "run_times": {"this_property": ["Our DFT code, r²SCAN+U single point with Bader charges (24 atoms, 392 k-points, spin-polarised): 6.7 min on 16 vCPUs (Intel Xeon)."]}}